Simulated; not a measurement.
{"formula": "InN", "space_group": "P6_3mc", "property": "point defect", "of": {"defect": "P on N's site"}, "method": {"name": "HSE06 supercell at one k-point, with the atoms relaxed from where r²SCAN left them after a search in PBEsol, and corrected for its size, with r²SCAN's changes of energy in a larger supercell of 140 atoms", "program": "VASP 6.6.1, with our DFT code for the band gap and the permittivities, our DFT code for the step to the valence-band top and the gap's change on relaxing, and pydefect 0.10.1 for the correction", "known_error": "This sort of defect wasn't checked systematically, but donors' levels deeper than 0.1 eV were 0.3 eV from measured ones on average, and anion vacancies' 0.5 eV; those tests had no larger supercell, no relaxation in the hybrid and no host whose gap r²SCAN closes. Any check of this hybrid's levels against measurement, here or in the notes, used r²SCAN's step from the supercell's highest filled level to the valence-band top. None was repeated with the hybrid's own step, which is used here. That step is calculated in our DFT code, and is taken to be the same in VASP."}, "notes": ["Charges from +4 to −2 were calculated, in a supercell of 72 atoms whose images lie 10.6 Å apart. There, at one mean-value k-point, away from Γ, VASP relaxed 31 defect structures with PBEsol, and then, with r²SCAN, the best at each charge that the defect held. A relaxation stops, often at its first step in the second functional, once it is predicted to gain under 4 meV more in the first or 8 meV in the second, and that gain is counted. One that runs out of steps may have up to 50 meV left. The size correction (after Kumagai and Oba) uses a static permittivity of 13.3 to 15.8 by axis, from our DFT code's perturbation theory with r²SCAN. That functional gives this crystal a direct gap of only 0.07 eV, so the permittivity is a rough one, from a coarse k-mesh that avoids the points of high symmetry.", "An electron that might trap itself beside it wasn't sought. Only the nearest neighbours are listed, so longer bonds may be left out."], "caution": "Some of these results are doubtful; see the notes after them.", "values": {"host_band_gap_eV": 0.67, "stable_charges": [0], "further_charges_may_be_stable": true, "transition_levels": []}, "structure": {"cell": {"a": 3.548, "c": 5.722}, "sites": [["In", "2b", "1/3", "2/3", 0], ["N", "2b", "1/3", "2/3", 0.3794]], "relaxed_in": "r²SCAN", "starting_structure": "a measured one from the Crystallography Open Database"}, "ground_state": {"method": "r²SCAN", "program": "our DFT code", "energy_above_hull_meV_per_atom": 0, "magnetic_order": "none"}, "notes_on_the_results": {"notes": ["VASP then relaxed the perfect cell and five of the defect's structures in HSE06, on the same lattice. The perfect cell's atoms moved by up to 0.01 Å, which gained 0.00 eV, and the defect's structures were given the same moves beforehand. The valence-band top is the perfect cell's highest level, moved by HSE06's own step from its k-point to the true top, and the gap of 0.7 eV is HSE06's by our DFT code. The step from the perfect cell's highest filled level to the valence-band top is 0.17 eV, by two HSE06 runs in our DFT code: the relaxed perfect supercell at its one k-point, and the crystal's own cell on a k-mesh, with its atoms given that part of the supercell's moves which keeps the crystal's symmetry. Having only one k-point shifts that level, usually downwards through the exact exchange, and counting the step from it cancels that error.", "A charge of +1 isn't counted, since its last carriers may belong to the host, and stay near the defect only in so small a cell. But it may be a real state of the defect.", "With r²SCAN, VASP also relaxed the states that are stable or nearly so in a larger supercell, of 140 atoms whose images lie 13.6 Å apart, and corrected them likewise. That changed their energies by +0.12 eV at +3, +0.20 eV at +2, −0.13 eV at +1 and −0.16 eV at 0. HSE06 wasn't run in that cell, and its energies at those charges are given the same changes.", "As the Fermi level rises through the gap, the defect's charge seems to go from +1 to 0. (+1/0) isn't settled, and came out 0.04 eV above the valence-band top and 0.63 eV below the conduction-band bottom. No negative state was found to be stable in the gap.", "Counting from the valence-band top, the study from r²SCAN's energies, in the same gap, has no level in the gap.", "At a charge of 0, it has 4 In at 2.43 Å, where N had 4 In at 2.16 Å. At a charge of +1, with one unpaired electron and 61% of the atoms' spin on one P and three N, it has 4 In at 2.45 to 2.49 Å, where N had 4 In at 2.16 Å.", "At a charge of +2 it can rearrange, but the best such structure that was found misses being stable by 0.43 eV where it comes nearest: it has 1 N at 1.82 Å, where N had 4 In at 2.16 Å, and lies 0.6 Å off the site, and one N atom has moved 1.1 Å towards the defect's site.", "The defect's own relaxation in HSE06 gained 0.31 eV at +4, 0.04 eV at +3, 0.02 eV at +2, 0.03 eV at +1 and 0.01 eV at 0.", "The remaining notes are on the crystal's structure and ground state.", "In r²SCAN, a gap as narrow as this crystal's is often half the real one, or less."]}, "run_times": {"this_property": ["Our DFT code, r²SCAN single point, 2 runs (4 atoms): 3 s (196 k-points) and 9 s (4,332 k-points) on 4 vCPUs (AMD EPYC).", "Our DFT code, HSE06 single point with band energies, 2 runs (4 atoms, 320 k-points): 15 s (bands at 1 k-point) and 22 s (bands at 3 k-points) on 16 vCPUs (AMD EPYC).", "Our DFT code, r²SCAN single point with band energies (4 atoms, 320 k-points, bands at 4 k-points): 4 s on 4 vCPUs (AMD EPYC).", "Our DFT code, r²SCAN DFPT permittivity and Born charges with their ground state (4 atoms, 144 k-points): 38 s on 4 vCPUs (AMD EPYC).", "Our DFT code, r²SCAN DFPT Γ-point phonons with their ground state (4 atoms, 144 k-points): 2.7 min on 4 vCPUs (AMD EPYC).", "pydefect, finite-size charge corrections, 43 runs: 2 to 4 s each on 4 vCPUs, summing to 96 s.", "Our DFT code, HSE06 single point of the perfect supercell for the step to the valence-band top (72 atoms, 1 k-point): 26 s on 16 vCPUs (Intel Xeon).", "Our DFT code, HSE06 single point with band edges, on the relaxed atoms, for the step to the valence-band top (4 atoms, 320 k-points): 11 s on 16 vCPUs (Intel Xeon).", "Our DFT code, HSE06 single point with band edges for the step to the valence-band top (4 atoms, 320 k-points): 10 s on 16 vCPUs (Intel Xeon).", "Its runs, timed or not, include those on the perfect crystal, and the semilocal search for the defect's structures."]}}